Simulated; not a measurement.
{"formula": "Y2NiPt3Ge4", "space_group": "P-4m2", "property": "relaxed structure and formation energy", "method": {"name": "r²SCAN", "program": "dft", "known_error": "On alloys and other crystals with few anions or none in our tests, it missed measured formation enthalpies by 0.05 eV per atom and volumes by 1.5% on average. Its competing phases and elements may have used any of our builds. Put on one zero, their energies agreed within 0.13 meV per atom in nine of ten, but about one magnetic run in fifty ended in another state."}, "notes": ["A learned potential took the relaxation's first steps, and DFT finished it. No distortion of lower symmetry was looked for, except any that an order of spins or orbitals brings, so the crystal may be unstable against one.", "The values with spin–orbit coupling rest on a further run, with no atom moved. All the others leave it out.", "The hull is built from a list of measured and predicted phases of these elements, in the same method. Most of those were relaxed by a learned potential and then loosely by DFT, which in a few left the potential's cell as it was.", "In our tests the cohesive energies of 22 transition metals missed by 0.4 eV per atom on average, and a compound carries its elements' errors in proportion.", "The states at the Fermi level are averaged over about 0.1 eV.", "A label such as Pt1 counts that element's sites, in the structure's order.", "The formation energy is relative to hcp Y (ferromagnetic in r²SCAN, unlike the real metal; the moments lower that metal by about 40 meV per Y atom), ferromagnetic fcc Ni, fcc Pt and diamond Ge.", "Our list of phases has no other structure of this formula, so none was compared."], "caution": "Some of these results are doubtful; see the notes after them.", "structure": {"cell": {"a": 4.159, "c": 10.34}, "sites": [["Y", "2g", 0, 0.5, 0.2397], ["Ni", "1a", 0, 0, 0], ["Pt", "1b", 0.5, 0.5, 0], ["Pt", "2g", 0, 0.5, 0.6361], ["Ge", "1c", 0.5, 0.5, 0.5], ["Ge", "1d", 0, 0, 0.5], ["Ge", "2g", 0, 0.5, 0.8721]], "relaxed_in": "r²SCAN", "before_relaxation": {"source": "a calculated one from the Alexandria database", "space_group": "P-4m2", "cell": {"a": 4.219, "c": 10.323}, "sites": [["Y", "2g", 0, 0.5, 0.2394], ["Ni", "1a", 0, 0, 0], ["Pt", "1b", 0.5, 0.5, 0], ["Pt", "2g", 0, 0.5, 0.6367], ["Ge", "1c", 0.5, 0.5, 0.5], ["Ge", "1d", 0, 0, 0.5], ["Ge", "2g", 0, 0.5, 0.8739]]}}, "values": {"formation_energy_eV_per_atom": -0.875, "energy_above_hull_meV_per_atom": 24, "cohesive_energy_eV_per_atom": 5.42, "band_gap_eV": 0.0, "states_at_fermi_level_per_eV_per_atom": 0.59, "unenhanced_sommerfeld_coefficient_mJ_per_K2_per_mol_of_atoms": 1.39, "density_g_per_cm3": 10.33, "volume_Å3_per_atom": 17.89, "magnetic_order": "none", "list_of_orders": [{"order": "spins opposed in all of the Ni–Ni pairs at 10.43 Å (0.2 μB on Ni)", "energy_meV_per_magnetic_atom": -3.0}, {"order": "parallel spins (0.2 μB on Ni)", "energy_meV_per_magnetic_atom": -2.1}, {"order": "no moments", "energy_meV_per_magnetic_atom": 0}], "formation_energy_with_spin_orbit_eV_per_atom": -0.866, "band_gap_with_spin_orbit_eV": 0.0, "states_at_fermi_level_with_spin_orbit_per_eV_per_atom": 0.58, "dimensions_of_bonding": 3, "is_polar": false, "nearest_neighbours_Å": {"Pt–Ge": 2.44, "Ni–Ge": 2.46, "Y–Ge": 3.16}, "neighbours": {"Y": "8 Ge (4 at 3.16 and 4 at 3.40 Å), 6 Pt (4 at 3.21 and 2 at 3.24 Å) and 2 Ni at 3.24 Å [1 more Ge at 3.80 Å]", "Ni": "4 Ge at 2.46 Å, 4 Pt at 2.94 Å and 4 Y at 3.24 Å", "Pt1": "4 Ge at 2.46 Å, 4 Ni at 2.94 Å and 4 Y at 3.24 Å", "Pt2": "5 Ge (1 at 2.44 and 4 at 2.51 Å) and 4 Y at 3.21 Å", "Ge1 and Ge2": "4 Pt at 2.51 Å, 4 Ge at 2.94 Å and 4 Y at 3.40 Å [distorted cuboctahedron]", "Ge3": "3 Pt (1 at 2.44 and 2 at 2.46 Å), 2 Ni at 2.46 Å and 4 Y at 3.16 Å"}, "lowest_mixture_of_other_formulas": [{"formula": "YPt2Ge2", "space_group": "P2_1/c", "share_of_atoms": 0.5, "formation_energy_eV_per_atom": -0.951, "structure_is_by_analogy": true}, {"formula": "YPtGe", "space_group": "Pmmn", "share_of_atoms": 0.3, "formation_energy_eV_per_atom": -1.237, "structure_is_by_analogy": true}, {"formula": "NiGe", "space_group": "Pnma", "share_of_atoms": 0.2, "formation_energy_eV_per_atom": -0.263, "structure_is_from": "the Materials Project"}], "energy_above_that_mixture_meV_per_atom": 24}, "notes_on_the_results": {"notes": ["This is the lowest state found from eight collinear starts. The list's distances and energies, per Ni, are from rougher runs with fewer k-points, on the structure relaxed from parallel spins. With the two compared states relaxed and with the full k-points, the lowest of them loses its moments."]}, "run_times": {"relaxation_and_ground_state": ["The learned potential PET-OMat, first guess at the structure, which DFT may not use (10 atoms): 9 s on 4 vCPUs (Intel Xeon).", "r²SCAN single point, 12 runs (10 atoms): from 9 s (196 k-points, light settings) to 73 s (486 k-points, spin-polarised) on 4 vCPUs (AMD EPYC), summing to 4.8 min.", "r²SCAN single point, 7 runs (spin-polarised): from 16 s (20 atoms, 98 k-points, light settings) to 75 s (20 atoms, 288 k-points) on 16 vCPUs (AMD EPYC), summing to 4.5 min.", "r²SCAN relaxation (10 atoms, 200 k-points, 6 steps): 32 s on 4 vCPUs (AMD EPYC).", "r²SCAN relaxation, 3 runs: from 16 s (10 atoms, 486 k-points, 5 steps) to 44 s (20 atoms, 288 k-points, 6 steps) on 16 vCPUs (AMD EPYC), summing to 82 s.", "r²SCAN single point, 2 runs (20 atoms, 108 k-points, spin-polarised, light settings): 64 to 72 s each on 16 vCPUs (AMD EPYC).", "r²SCAN single point with band energies (10 atoms, 256 k-points, bands at 126 k-points): 13 s on 16 vCPUs (AMD EPYC).", "r²SCAN single point with density of states (10 atoms, 147 k-points, 1,176-point k-mesh for the density of states): 31 s on 4 vCPUs (AMD EPYC).", "r²SCAN+SOC single point with density of states (10 atoms, 147 k-points, 1,176-point k-mesh for the density of states): 32 s on 16 vCPUs (AMD EPYC).", "Together these used 2.8 vCPU-hours."]}}